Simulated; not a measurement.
{"formula": "V6O11", "space_group": "P-1", "property": "electric field gradients and quadrupole couplings", "method": {"name": "r²SCAN+U (U = 1 eV on V)", "program": "dft", "known_error": "In our tests on 74 crystals, none a known magnet or with a U, 83 quadrupole couplings lay typically 10% from the measured ones, but small ones can be far off, and in four salts with nearly degenerate d orbitals Fe's Mössbauer splittings were mostly 1.6 to 3 times too large."}, "notes": ["The gradients are for atoms at rest. Vzz is the tensor's principal value of largest size. A coupling is the size of eQVzz/h, for the isotope's tabulated quadrupole moment Q (Stone, IAEA, INDC(NDS)-0833, 2021). A site's number counts its element's sites in the structure's order.", "The gradients are those of the magnetic state, whose order, uneven filling of the orbitals or slight distortion can give a site a gradient or an asymmetry that the structure's symmetry forbids. Where it makes a site's atoms differ, the largest is given. An NQR line leaves out the hyperfine field of that order, which would split it.", "The remaining notes are on the crystal's structure and ground state.", "In our tests on oxides, the gap in r²SCAN with a U missed measured ones by 0.5 eV on average, and was about as often too wide as too narrow.", "r²SCAN+U can choose the wrong magnetic order, or give one to a crystal that really has none."], "caution": "Some of these results are doubtful; see the notes after them.", "structure": {"cell": {"a": 5.477, "b": 6.959, "c": 9.631, "alpha": 89.2, "beta": 80.3, "gamma": 72.09}, "sites": [["V", "2i", 0.1773, 0.2991, 0.0697], ["V", "2i", 0.1919, 0.7963, 0.0646], ["V", "2i", 0.241, 0.3537, 0.4125], ["V", "2i", 0.2378, 0.8563, 0.4219], ["V", "2i", 0.2902, 0.9393, 0.7633], ["V", "2i", 0.2996, 0.4245, 0.7482], ["O", "2i", 0.009, 0.5945, 0.1093], ["O", "2i", 0.0617, 0.9167, 0.2453], ["O", "2i", 0.0943, 0.1408, 0.471], ["O", "2i", 0.1247, 0.4819, 0.6095], ["O", "2i", 0.1839, 0.6995, 0.8567], ["O", "2i", 0.2049, 0.0472, 0.9715], ["O", "2i", 0.3369, 0.2385, 0.2101], ["O", "2i", 0.366, 0.5771, 0.3457], ["O", "2i", 0.4053, 0.8041, 0.5721], ["O", "2i", 0.4426, 0.1433, 0.705], ["O", "2i", 0.4812, 0.3209, 0.935]], "relaxed_in": "r²SCAN+U (U = 1 eV on V)", "starting_structure": "a calculated one from the Materials Project"}, "values": {"sites": {"V1": {"Vzz_1e21_V_per_m2": 3.97, "asymmetry": 0.21, "Vzz_axis": "towards a neighbouring O", "isotope": "51V", "quadrupole_coupling_size_MHz": 4.99, "highest_NQR_line_MHz": 1.06}, "V2": {"Vzz_1e21_V_per_m2": 6.61, "asymmetry": 0.24, "Vzz_axis": "at 13° to its shortest bond (to O)", "isotope": "51V", "quadrupole_coupling_size_MHz": 8.31, "highest_NQR_line_MHz": 1.77}, "V3": {"Vzz_1e21_V_per_m2": 4.92, "asymmetry": 0.97, "Vzz_axis": "at 88° to its shortest bond (to O)", "isotope": "51V", "quadrupole_coupling_size_MHz": 6.19, "highest_NQR_line_MHz": 1.19}, "V4": {"Vzz_1e21_V_per_m2": 9.23, "asymmetry": 0.14, "Vzz_axis": "towards a neighbouring O", "isotope": "51V", "quadrupole_coupling_size_MHz": 11.6, "highest_NQR_line_MHz": 2.48}, "V5": {"Vzz_1e21_V_per_m2": -6.5, "asymmetry": 0.28, "Vzz_axis": "at 62° to its shortest bond (to O)", "isotope": "51V", "quadrupole_coupling_size_MHz": 8.17, "highest_NQR_line_MHz": 1.74}, "V6": {"Vzz_1e21_V_per_m2": 8.69, "asymmetry": 0.27, "Vzz_axis": "towards a neighbouring O", "isotope": "51V", "quadrupole_coupling_size_MHz": 10.9, "highest_NQR_line_MHz": 2.32}, "O1": {"Vzz_1e21_V_per_m2": -3.24, "asymmetry": 0.94, "isotope": "17O", "quadrupole_coupling_size_MHz": 2.0, "highest_NQR_line_MHz": 0.536}, "O2": {"Vzz_1e21_V_per_m2": -4.12, "asymmetry": 0.55, "isotope": "17O", "quadrupole_coupling_size_MHz": 2.55, "highest_NQR_line_MHz": 0.727}, "O3": {"Vzz_1e21_V_per_m2": -1.35, "asymmetry": 0.71, "isotope": "17O", "quadrupole_coupling_size_MHz": 0.836, "highest_NQR_line_MHz": 0.232}, "O4": {"Vzz_1e21_V_per_m2": -2.12, "asymmetry": 0.75, "isotope": "17O", "quadrupole_coupling_size_MHz": 1.31, "highest_NQR_line_MHz": 0.362}, "O5": {"Vzz_1e21_V_per_m2": -3.35, "asymmetry": 0.45, "isotope": "17O", "quadrupole_coupling_size_MHz": 2.07, "highest_NQR_line_MHz": 0.599}, "O6": {"Vzz_1e21_V_per_m2": 3.55, "asymmetry": 0.95, "isotope": "17O", "quadrupole_coupling_size_MHz": 2.2, "highest_NQR_line_MHz": 0.586}, "O7": {"Vzz_1e21_V_per_m2": -1.76, "asymmetry": 0.31, "isotope": "17O", "quadrupole_coupling_size_MHz": 1.09, "highest_NQR_line_MHz": 0.321}, "O8": {"Vzz_1e21_V_per_m2": 1.65, "asymmetry": 0.96, "isotope": "17O", "quadrupole_coupling_size_MHz": 1.02, "highest_NQR_line_MHz": 0.272}, "O9": {"Vzz_1e21_V_per_m2": -2.14, "asymmetry": 0.87, "isotope": "17O", "quadrupole_coupling_size_MHz": 1.33, "highest_NQR_line_MHz": 0.358}, "O10": {"Vzz_1e21_V_per_m2": -2.56, "asymmetry": 0.67, "isotope": "17O", "quadrupole_coupling_size_MHz": 1.58, "highest_NQR_line_MHz": 0.442}, "O11": {"Vzz_1e21_V_per_m2": -2.23, "asymmetry": 0.3, "isotope": "17O", "quadrupole_coupling_size_MHz": 1.38, "highest_NQR_line_MHz": 0.407}}}, "ground_state": {"method": "r²SCAN+U", "program": "dft", "energy_above_hull_meV_per_atom": 0, "magnetic_order": "ferromagnetic"}, "notes_on_the_results": {"notes": ["By Löwdin's projections, V2's d orbitals hold 3.19 electrons, and dxy + dx²−y² − (dxz + dyz)/2 − dz² is +0.49, with z along the axis of Vzz; V4's d orbitals hold 3.14 electrons, and dxy + dx²−y² − (dxz + dyz)/2 − dz² is +0.56, with z along the axis of Vzz; V6's d orbitals hold 3.19 electrons, and dxy + dx²−y² − (dxz + dyz)/2 − dz² is +0.51, with z along the axis of Vzz. These counts move charge from anions to cations, so they compare only between sites with like neighbours, and to about 0.03 electron. A positive imbalance makes Vzz more positive, but uneven p orbitals, which aren't counted, often outweigh it.", "Where the asymmetry is near 1, Vzz's sign and axis say little.", "The remaining notes are on the crystal's structure and ground state.", "Learned potentials relaxed some other structures of this formula and put them higher, and DFT didn't calculate them, so one may still be lower.", "The electrons with a U may settle in several states, and this is the lowest that a search found in this cell."]}, "run_times": {"this_property": ["r²SCAN+U single point with electric field gradients (34 atoms, 144 k-points, spin-polarised): 1.7 min on 16 vCPUs (AMD EPYC).", "r²SCAN+U single point (34 atoms, 144 k-points, spin-polarised): 2.0 min on 16 vCPUs (AMD EPYC).", "Together these used 60 vCPU-minutes."]}}